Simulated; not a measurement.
{"formula": "LiGa(NH2)4", "space_group": "P2_1", "property": "dielectric response", "method": {"name": "r²SCAN perturbation theory for the field, and r²SCAN+rVV10 finite displacements for the vibrations, at 0 K", "program": "dft"}, "notes": ["Harmonic stretches of bonds to H lie several per cent above the real ones.", "Any group that turns in the real crystal, and would add to the static permittivity, is held here in one orientation.", "The indices and the reflectance, at normal incidence, hold well below the gap and above the vibrations, and the polarisability is by Clausius and Mossotti's relation. A single permittivity is a mean over directions, and the single index and the reflectance follow from the mean electronic permittivity. The principal indices are listed lowest first, and the birefringence is their spread.", "Tensors have x along a and y in the plane of a and b, and a Born tensor is that of the atom at its site's listed position, with a row for each direction of the field. An element's sites are numbered in the structure's order.", "The listed frequencies are harmonic, at Γ and transverse, with each degenerate set given once. Stability away from Γ wasn't calculated.", "The static permittivity is for a cell that keeps its shape, so it leaves out any part from a piezoelectric strain.", "The remaining notes are on the crystal's structure and ground state.", "The gap in r²SCAN+rVV10 is typically 20 to 30% too narrow, by our tests."], "caution": "Some of these results are doubtful; see the notes after them.", "values": {"static_permittivity": 4.38, "electronic_permittivity": 2.68, "ionic_permittivity": 1.7, "refractive_index": 1.64, "principal_refractive_indices": [1.615, 1.645, 1.648], "birefringence": 0.033, "reflectance_below_the_gap": 0.058, "electronic_polarisability_Å3_per_formula_unit": 10.1, "static_permittivity_tensor": [[4.41, 0, 0.39], [0, 4.69, 0], [0.39, 0, 4.05]], "electronic_permittivity_tensor": [[2.68, 0, 0.05], [0, 2.71, 0], [0.05, 0, 2.65]], "born_charges_e": [{"site": "Li", "mean": 0.94, "tensor": [[0.99, -0.04, 0.02], [0.07, 0.96, 0.1], [0.04, 0.08, 0.88]]}, {"site": "Ga", "mean": 2.25, "tensor": [[2.19, -0.02, -0.08], [-0.04, 2.23, -0.07], [-0.06, -0.07, 2.32]]}, {"site": "N1", "mean": -1.14, "tensor": [[-1.21, 0.19, -0.03], [0.31, -1.19, -0.05], [0, -0.05, -1.02]]}, {"site": "N2", "mean": -1.2, "tensor": [[-1.19, -0.29, 0.02], [-0.37, -1.36, -0.02], [0.06, 0.02, -1.05]]}, {"site": "N3", "mean": -1.19, "tensor": [[-0.95, -0.03, -0.12], [-0.05, -1.17, -0.15], [-0.16, -0.16, -1.47]]}, {"site": "N4", "mean": -1.16, "tensor": [[-1.54, 0.13, 0.03], [0.2, -1.06, -0.01], [-0.04, -0.05, -0.89]]}, {"site": "H1", "mean": 0.21, "tensor": [[0.23, 0.01, 0.16], [0.04, 0.21, 0.04], [0.11, 0.05, 0.2]]}, {"site": "H2", "mean": 0.24, "tensor": [[0.35, 0.03, -0.02], [0.01, 0.24, 0.12], [0, 0.1, 0.14]]}, {"site": "H3", "mean": 0.19, "tensor": [[0.31, 0.03, 0.03], [0.01, 0.21, -0.03], [0.05, -0.08, 0.04]]}, {"site": "H4", "mean": 0.2, "tensor": [[0.23, -0.07, -0.05], [-0.14, 0.12, -0.01], [-0.02, 0.01, 0.24]]}, {"site": "H5", "mean": 0.2, "tensor": [[0.24, -0.07, -0.05], [-0.05, 0.31, -0.04], [-0.09, -0.05, 0.04]]}, {"site": "H6", "mean": 0.16, "tensor": [[0.21, -0.13, 0.02], [-0.1, 0.02, -0.07], [0.02, -0.04, 0.26]]}, {"site": "H7", "mean": 0.15, "tensor": [[0.11, 0.08, -0.07], [0.07, 0.16, 0.15], [-0.05, 0.12, 0.19]]}, {"site": "H8", "mean": 0.15, "tensor": [[0.04, -0.04, 0.14], [-0.03, 0.3, 0.1], [0.13, 0.12, 0.13]]}], "infrared_active_frequencies_cm-1": [56, 63, 91, 105, 127, 127, 139, 147, 162, 178, 181, 206, 220, 227, 228, 240, 248, 251, 285, 300, 306, 312, 321, 337, 356, 384, 396, 456, 464, 494, 500, 507, 523, 535, 541, 551, 557, 562, 571, 572, 584, 592, 624, 668, 697, 703, 730, 752, 775, 784, 786, 810, 816, 841, 865, 883, 898, 1514, 1532, 1542, 1561, 1564, 1579, 1598, 1599, 3437, 3438, 3444, 3445, 3454, 3455, 3469, 3470, 3515, 3515, 3528, 3528, 3547, 3547, 3568, 3568], "permittivity_that_each_adds": [0.19, 0.06, 0.02, 0.07, 0.0, 0.0, 0.01, 0.0, 0.0, 0.0, 0.01, 0.0, 0.02, 0.02, 0.0, 0.0, 0.0, 0.01, 0.02, 0.0, 0.0, 0.0, 0.01, 0.02, 0.05, 0.02, 0.03, 0.05, 0.07, 0.05, 0.07, 0.03, 0.17, 0.0, 0.14, 0.08, 0.04, 0.05, 0.01, 0.08, 0.03, 0.08, 0.04, 0.01, 0.01, 0.05, 0.02, 0.0, 0.02, 0.01, 0.0, 0.0, 0.01, 0.0, 0.0, 0.0, 0.0, 0.0, 0.0, 0.0, 0.0, 0.01, 0.0, 0.0, 0.0, 0.0, 0.0, 0.0, 0.0, 0.0, 0.0, 0.0, 0.0, 0.0, 0.0, 0.0, 0.0, 0.0, 0.0, 0.0, 0.0], "other_optical_frequencies_cm-1": [], "highest_polar_longitudinal_frequency_cm-1": 3569}, "structure": {"cell": {"a": 5.834, "b": 7.285, "c": 5.741, "beta": 103.85}, "sites": [["Li", "2a", 0.1173, 0, 0.3934], ["Ga", "2a", 0.3777, 0.2773, 0.65], ["N", "2a", 0.2382, 0.4879, 0.7594], ["N", "2a", 0.2409, 0.0613, 0.7626], ["N", "2a", 0.2459, 0.2539, 0.3113], ["N", "2a", 0.2841, 0.7793, 0.2825], ["H", "2a", 0.158, 0.0986, 0.8925], ["H", "2a", 0.113, 0.3463, 0.2558], ["H", "2a", 0.2484, 0.4864, 0.9386], ["H", "2a", 0.2206, 0.6612, 0.3386], ["H", "2a", 0.2147, 0.7814, 0.1019], ["H", "2a", 0.3191, 0.6066, 0.7314], ["H", "2a", 0.3726, -0.0228, 0.8502], ["H", "2a", 0.359, 0.2694, 0.2037]], "relaxed_in": "r²SCAN+rVV10", "starting_structure": "a calculated one from the Materials Project"}, "ground_state": {"method": "r²SCAN+rVV10", "program": "dft", "energy_above_hull_meV_per_atom": 6, "magnetic_order": "none"}, "notes_on_the_results": {"notes": ["Light that passes straight through the layers has indices of 1.637 and 1.645, which differ by 0.008.", "For a field straight across the layers the static permittivity is 4.05. Of the 1.70 that the ions add to the mean permittivity, 0.19 comes from the vibration at 56 cm⁻¹ (kinetic energy 40% Ga, 32% N and 25% H), 0.17 from that at 523 cm⁻¹ (47% N, 25% Li and 19% H) and 0.14 from that at 541 cm⁻¹ (53% N, 22% Li and 21% H). The polar vibrations' mean frequency, weighted by what each adds and taken over inverse squares, is 136 cm⁻¹.", "The lowest optical vibration's kinetic energy is 40% Ga, 32% N and 25% H, and the highest one's 92% H.", "The lowest vibration at Γ, at 56 cm⁻¹, is too near zero to tell whether the crystal would distort.", "The remaining notes are on the crystal's structure and ground state.", "The crystal lies 6 meV per atom above another structure of this formula, one from the Materials Project in space group P2_1/c."], "on_the_method": {"known_error": "In our tests against measurements, in r²SCAN, electronic permittivities of main-group and closed-shell compounds were typically 4% too high (65 crystals), and static ones under 20 were 4% off (85, mostly measured at room temperature), but no tested crystal was molecular or hydrogen-bonded."}}, "run_times": {"this_property": ["r²SCAN+rVV10 finite-difference Γ-point phonons with their ground state (28 atoms, 40 k-points): 3.9 min on 16 vCPUs (AMD EPYC).", "r²SCAN DFPT permittivity and Born charges with their ground state (28 atoms, 40 k-points, further k-points of its own for the field's response): 22 s on 16 vCPUs (AMD EPYC).", "Together these used 69 vCPU-minutes."]}}